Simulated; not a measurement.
{"formula": "Ca2Pt2ZnIn3", "space_group": "Cm", "property": "plasma frequency and Fermi velocity", "method": {"name": "r²SCAN", "program": "The DFT code and BoltzTraP2 26.3.1", "known_error": "In our tests on 28 metals, its plasma frequencies missed the measured ones by 13% in the median and were mostly too high, most of all in the magnets Fe and FeSn, at 1.7 and 2.6 times the measured."}, "notes": ["BoltzTraP2 interpolated the bands from 2360 irreducible k-points. The sums over the Fermi surface are at 300 K, without spin–orbit coupling. The plasma frequency is Drude's, unscreened. All electrons are taken to have one mean free path λ, which isn't calculated. Correlations that make electrons heavier are left out."], "values": {"plasma_frequency_eV": 4.59, "rms_fermi_velocity_1e5_m_per_s": 6.43, "resistivity_times_mean_free_path_1e-16_ohm_m2": 15.9, "lowest_plasma_frequency_eV": 3.59, "highest_plasma_frequency_eV": 5.11, "resistivity_times_mean_free_path_along_best_axis_1e-16_ohm_m2": 13.4, "resistivity_times_mean_free_path_along_worst_axis_1e-16_ohm_m2": 24.9}, "structure": {"cell": {"a": 10.268, "b": 4.341, "c": 7.818, "beta": 90.47}, "sites": [["Ca", "2a", 0, 0, 0], ["Ca", "2a", 0.1345, 0, 0.5263], ["Pt", "2a", 0.282, 0, 0.0002], ["Pt", "2a", 0.8452, 0, 0.5135], ["Zn", "2a", 0.721, 0, 0.814], ["In", "2a", 0.4195, 0, 0.3098], ["In", "2a", 0.4252, 0, 0.7086], ["In", "2a", 0.7088, 0, 0.2013]], "relaxed_in": "r²SCAN", "starting_structure": "a calculated one from the Open Quantum Materials Database"}, "ground_state": {"method": "r²SCAN", "program": "dft", "energy_above_hull_meV_per_atom": 19, "magnetic_order": "none"}, "notes_on_the_results": {"notes": ["The plasma frequency is 5.11 eV along c, 4.94 along b and 3.59 normal to the bc plane, with a root mean square of 4.59. On their own k-mesh, these sums have 0.43 states per eV and atom at the Fermi level.", "The resistivity times λ is 13.4 × 10⁻¹⁶ Ω m² along b, 13.6 along c and 24.9 normal to the bc plane, with a harmonic mean of 15.9."]}, "run_times": {"this_property": ["r²SCAN single point with band energies, 8 runs (8 atoms, 288 k-points): from 14 s (bands at 124 k-points) to 35 s (bands at 1,180 k-points) on 16 vCPUs (AMD EPYC), summing to 3.8 min.", "BoltzTraP2, band interpolation and Boltzmann transport, 4 runs (8 atoms, 5 bands): from 7 s (357 irreducible k-points) to 36 s (2,360 irreducible k-points) on 4 vCPUs (AMD EPYC), summing to 62 s.", "Together these used 64 vCPU-minutes."]}}